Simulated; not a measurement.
{"formula": "Pb4(CO3)Cl6·H2O", "space_group": "P2_1/m", "property": "vacancy", "of": {"defect": "O vacancy", "site": ["O", "2e", 0.7466, 0.25, 0.5655], "charge": 0}, "method": {"name": "r²SCAN+rVV10 supercell, relaxed in a fixed cell", "program": "dft", "known_error": "In 25 pure metals the vacancy's energy was 0.3 eV from the measured one on average and up to 1.1 eV off, and O's in twelve oxides 0.8 eV and up to 1.9; no alloy or metallic compound was checked, and of magnetic compounds only two oxides, whose O vacancies were 0.3 and 0.9 eV too high."}, "notes": ["It is in a supercell of 102 atoms that repeats every 10.1 Å.", "In the compound the chemical potential of O is at most its element's, and wherever it is lower, the vacancy costs less by as much.", "Only the neutral defect was calculated, though in a crystal with a gap a charged one may cost less.", "An element's sites are numbered in the order in which the structure lists them.", "The values leave out spin–orbit coupling.", "The remaining notes are on the crystal's structure and ground state.", "The gap in r²SCAN+rVV10 is typically 20 to 30% too narrow, by our tests.", "With spin–orbit coupling a gap in r²SCAN+rVV10 is usually too narrow, so it needn't be nearer the real one than the gap without."], "values": {"formation_energy_with_its_atom_put_in_its_element_eV": 3.54, "the_same_with_no_atom_moved_eV": 6.55, "element_as": "O₂ molecules", "change_of_net_moment_muB": 0.0}, "structure": {"cell": {"a": 4.176, "b": 9.162, "c": 16.496, "beta": 91.68}, "sites": [["Pb", "2e", 0.2406, 0.25, 0.4631], ["Pb", "2e", 0.2498, 0.25, 0.9856], ["Pb", "4f", 0.3065, 0.5119, 0.7675], ["H", "4f", 0.258, 0.6667, 0.3976], ["C", "2e", 0.9097, 0.25, 0.7446], ["O", "2e", 0.173, 0.25, 0.7883], ["O", "2e", 0.7466, 0.25, 0.5655], ["O", "4f", 0.2094, 0.6273, 0.2788], ["Cl", "2e", 0.2143, 0.25, 0.2821], ["Cl", "2e", 0.7576, 0.25, 0.1043], ["Cl", "4f", 0.2606, 0.5495, 0.0863], ["Cl", "4f", 0.2666, 0.5296, 0.5869]], "relaxed_in": "r²SCAN+rVV10", "starting_structure": "a measured one from the Crystallography Open Database"}, "ground_state": {"method": "r²SCAN+rVV10", "program": "dft", "energy_above_hull_meV_per_atom": 0, "magnetic_order": "none"}, "notes_on_the_results": {"notes": ["Of the sites that DFT relaxed, the cheapest is O2.", "Relaxing moves the nearest atoms: 2 H by 0.56 Å inwards. The distances that shorten by 0.4 Å or more, to under 3.6 Å, are 1 H–H from 1.53 to 0.75 Å and 2 Cl–H from 4.18 to 3.56 Å.", "The crystal's gap in r²SCAN+rVV10 is 3.93 eV, and the vacancy leaves no level deep in it, and no free electrons or holes. Its filled levels lie in the valence band or near it, so any electrons that it frees lie that low, which doesn't rule out a deep donor.", "A learned potential (PET-OMat) gave DFT its first guesses, and found no other low minimum by pushing the atoms around this vacancy. From the undistorted crystal, DFT reached the same energy. Also relaxed: O3, 0.85 eV higher (its largest move is Pb's 0.54 Å, its shortest new contact is C–Pb at 2.65 Å and its highest filled level lies about 1.1 eV above the valence band); O1, 1.05 eV higher (its largest move is Pb's 0.36 Å, its shortest new contact is C–Pb at 2.51 Å and its highest filled level lies about 1.2 eV above the valence band)."]}, "run_times": {"this_property": ["The learned potential PET-OMat, relaxations of a supercell with a vacancy (101 atoms, 3 defect positions): 6.0 min on 16 vCPUs (AMD EPYC).", "r²SCAN+rVV10 relaxation in a fixed cell, 7 runs (4 k-points): from 28 s (101 atoms, 6 steps) to 96 s (101 atoms, 16 steps) on 16 vCPUs (AMD EPYC), summing to 7.0 min.", "r²SCAN+rVV10 single point, 17 runs: from 14 s (34 atoms, 36 k-points) to 64 s (101 atoms, 4 k-points, spin-polarised) on 16 vCPUs, summing to 11 min.", "r²SCAN+rVV10 single point (34 atoms, 12 k-points): 19 s on 4 vCPUs (AMD EPYC).", "Together these used 6.5 vCPU-hours.", "Its runs, timed or not, include those on the perfect crystal, but not any shared ones behind its element's energy."]}}